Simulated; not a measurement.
{"formula": "ZnGa5Al2", "space_group": "P-1", "property": "plasma frequency and Fermi velocity", "method": {"name": "r²SCAN", "program": "The DFT code and BoltzTraP2 26.3.1", "known_error": "In our tests on 28 metals, its plasma frequencies missed the measured ones by 13% in the median and were mostly too high, most of all in the magnets Fe and FeSn, at 1.7 and 2.6 times the measured."}, "notes": ["The sums over the Fermi surface are at 300 K, without spin–orbit coupling. The plasma frequency is Drude's, unscreened. All electrons are taken to have one mean free path λ, which isn't calculated. Correlations that make electrons heavier are left out."], "caution": "Some of these results are doubtful; see the notes after them.", "values": {"plasma_frequency_eV": 10.19, "rms_fermi_velocity_1e5_m_per_s": 13.9, "resistivity_times_mean_free_path_1e-16_ohm_m2": 6.96, "lowest_plasma_frequency_eV": 9.72, "highest_plasma_frequency_eV": 10.87, "resistivity_times_mean_free_path_along_best_axis_1e-16_ohm_m2": 6.22, "resistivity_times_mean_free_path_along_worst_axis_1e-16_ohm_m2": 7.53}, "structure": {"cell": {"a": 5.614, "b": 5.599, "c": 5.618, "alpha": 63.93, "beta": 62.23, "gamma": 63.84}, "sites": [["Zn", "1a", 0, 0, 0], ["Ga", "1b", 0, 0, 0.5], ["Ga", "1c", 0, 0.5, 0], ["Ga", "1d", 0.5, 0, 0], ["Ga", "1g", 0, 0.5, 0.5], ["Ga", "1h", 0.5, 0.5, 0.5], ["Al", "1e", 0.5, 0.5, 0], ["Al", "1f", 0.5, 0, 0.5]], "relaxed_in": "r²SCAN", "starting_structure": "a calculated one from the Alexandria database"}, "ground_state": {"method": "r²SCAN", "program": "dft", "energy_above_hull_meV_per_atom": 117, "magnetic_order": "none"}, "notes_on_the_results": {"notes": ["The plasma frequency is 10.87 eV at 8° from [111], 9.94 at 9° from [1−10] and 9.72 at 24° from the normal to the ab plane, with a root mean square of 10.19. On their own k-mesh, these sums have 0.35 states per eV and atom at the Fermi level.", "The resistivity times λ is 6.22 × 10⁻¹⁶ Ω m² at 8° from [111], 7.27 at 8° from [1−10] and 7.53 at 25° from the normal to the ab plane, with a harmonic mean of 6.96.", "A check of the slopes at some points suggests that the interpolation makes the plasma frequency about 6% too low.", "The remaining notes are on the crystal's structure and ground state.", "Started from a learned potential's guess instead, DFT relaxes the crystal into another form, with space group C2/m and 17.40 Å³ per atom, which is 5 meV per atom lower, and which the energy above the hull doesn't count."]}, "run_times": {"this_property": ["r²SCAN single point with band energies, 18 runs (8 atoms, 7×7×7 k-mesh): from 7 s (bands at 320 k-points) to 30 s (bands at 2,117 k-points) on 16 vCPUs (AMD EPYC), summing to 6.0 min.", "BoltzTraP2, band interpolation and Boltzmann transport, 3 runs (8 atoms, 7 bands): from 23 s (794 irreducible k-points) to 48 s (2,178 irreducible k-points) on 4 vCPUs (Intel Xeon), summing to 97 s.", "BoltzTraP2, band interpolation and Boltzmann transport, 2 runs (8 atoms, 7 bands): 96 s (6,349 irreducible k-points) and 10 min (13,952 irreducible k-points) on 32 vCPUs.", "Together these used 8.1 vCPU-hours."]}}